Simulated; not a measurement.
{"formula": "GdMo5O8", "space_group": "P2_1/c", "property": "orbital make-up of the electronic states", "method": {"name": "r²SCAN+U (U = 2.7 eV on Mo), with Löwdin's projections of the states", "program": "our DFT code", "known_error": "In our tests on eleven compounds of Cr to Ni, VASP's U, which acts on other orbitals than our DFT code's, gave the d states 1 to 9 points more of the valence edge, in one made the lowest empty state another band's, and moved the d states' centre up by up to 0.4 eV and the anion's p down by up to 0.6 in the five where those were compared, while another choice of orbitals often changes a share by 10 to 60% of itself."}, "notes": ["Our DFT code projects the states on free atoms' orbitals, made orthogonal by Löwdin's method, and our own script averages over energy, so counts and shares are approximate.", "A shell's centre is the mean energy of the middle 80% of its filled states, over all its element's atoms, and its marks are the means around their 10% and 90% points. Its count includes its share of the bonds, so a formally empty shell has one too.", "What a shell has below the lowest energy that is counted, as in the 2s bands of N, O and F, is left out, so its count can be short.", "r²SCAN puts Gd's filled 4f states about 3 eV too high, and its empty ones too low.", "Energies are from the valence-band top, and states are counted down to −12 eV. A shell may have gaps between its marks, so its centre is a mean and needn't be a level. Weight in a distant band can pull a mark far out, and the centre too.", "The U lowers the filled states of the shell that it acts on and raises the empty ones, so these figures depend on its size.", "The shares of the highest filled and the lowest empty state are means over any states that are degenerate with them. Those within 0.3 eV can differ, since a flatter band nearby can outweigh that state.", "The rest of the states lies in shells that aren't named, such as most elements' outer s, or in no orbital, as between the atoms. Most metals' empty p shells aren't projected on, so their neighbours' counts and shares take in part of that weight.", "The d shell of Gd is wide enough to take in part of the neighbours' states, so its weight in the filled states can be too high.", "These states are calculated without spin–orbit coupling, which would split Gd 4f.", "The remaining notes are on the crystal's structure and ground state.", "In r²SCAN+U, our DFT code puts Mo₂O₃, of which our lists have no measured sample, 0.2 eV per Mo below a mixture of Mo and MoO₂, with the metal at its fitted energy. VASP, whose U acts on other orbitals, puts it 0.1 eV above. So the energy of a reaction in which trivalent Mo changes its valence is unsure by a few tenths of an eV per Mo, which can bear on the energy above the hull.", "The gap in r²SCAN+U may be too narrow, but a U on Mo or W can also open a gap in a crystal that is really a metal.", "r²SCAN+U can choose the wrong magnetic order, or give one to a crystal that really has none."], "caution": "The crystal's structure or ground state is in some doubt; see the notes after the results.", "values": {"filled_shells": {"Gd 5d": {"electrons_per_atom": 1.1, "centre_eV": -4.58, "lower_mark_eV": -6.4, "upper_mark_eV": -1.6}, "Gd 4f": {"electrons_per_atom": 7.1, "centre_eV": -4.79, "lower_mark_eV": -5.1, "upper_mark_eV": -4.3}, "Mo 4d": {"electrons_per_atom": 4.3, "centre_eV": -3.13, "lower_mark_eV": -6.4, "upper_mark_eV": -0.5}, "O 2p": {"electrons_per_atom": 4.9, "centre_eV": -4.31, "lower_mark_eV": -6.3, "upper_mark_eV": -1.7}}, "shares_within_0.3_eV_of_the_valence_band_top_percent": {"Mo 4d": 60, "O 2p": 36, "Gd 5d": 1, "the rest": 4}, "shares_within_0.3_eV_of_the_conduction_band_bottom_percent": {"Mo 4d": 78, "O 2p": 11, "Gd 4f": 1, "Gd 5d": 1, "the rest": 9}, "shares_of_the_highest_filled_state_percent": {"Mo 4d": 52, "O 2p": 43, "Gd 5d": 1, "the rest": 3}, "shares_of_the_lowest_empty_state_percent": {"Mo 4d": 77, "O 2p": 12, "Gd 5d": 1, "the rest": 10}}, "structure": {"cell": {"a": 8.182, "b": 8.972, "c": 10.298, "beta": 109.91}, "sites": [["Gd", "4e", 0.204, 0.0171, 0.4631], ["Mo", "4e", 0.1175, 0.6386, 0.4842], ["Mo", "4e", 0.1077, 0.1256, 0.8147], ["Mo", "4e", 0.2961, 0.6368, 0.2802], ["Mo", "4e", 0.3014, 0.1199, 0.1252], ["Mo", "4e", 0.5073, 0.6397, 0.5813], ["O", "4e", 0.095, 0.5043, 0.1415], ["O", "4e", 0.1178, 0.7166, 0.8286], ["O", "4e", 0.0978, 0.2545, 0.4863], ["O", "4e", 0.0858, 0.0006, 0.1444], ["O", "4e", 0.3122, 0.7127, 0.0934], ["O", "4e", 0.2934, 0.2116, 0.3114], ["O", "4e", 0.4842, 0.0044, 0.7577], ["O", "4e", 0.5131, 0.741, 0.9067]], "relaxed_in": "r²SCAN+U (U = 2.7 eV on Mo)", "starting_structure": "a calculated one from the Open Quantum Materials Database"}, "ground_state": {"method": "r²SCAN+U", "program": "our DFT code", "energy_above_hull_meV_per_atom": 200, "magnetic_order": "antiferromagnetic"}, "notes_on_the_results": {"notes": ["The remaining notes are on the crystal's structure and ground state.", "The crystal's relaxation moved far from the starting structure.", "The lowest calculated mixture of competing phases rests on the fitted energy of Mo, with which that metal's compounds are usually off by 0.1 eV for each of its atoms, and seldom by over 0.3. Alloys and other metal-rich compounds of Mo are left out in r²SCAN+U, and one of them might lower the mixture.", "The electrons with a U may settle in several states, and this is the lowest that a search found in this cell.", "A U works against bonds between atoms of Mo or W, and favours moments in their place. In this crystal, atoms of Mo or W have moments, and their polyhedra share edges or faces. Not all such neighbours really bond. But if these do, their moments, their couplings and the gap may be false, and a form with shorter bonds may be more stable. An oxide may also seem much more stable than it is: of 36 with such moments, the U lowered the energy above the hull in 28, and by over 100 meV per atom in 11."]}, "run_times": {"this_property": ["Our DFT code, r²SCAN+U single point with density of states (56 atoms, 36 k-points, 336-point k-mesh for the density of states, spin-polarised): 20 min on 16 vCPUs (AMD EPYC)."]}}